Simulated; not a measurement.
{"formula": "Zn2SnO4", "space_group": "Imma", "property": "point defect", "of": {"defect": "Li on Zn's site", "site": ["Zn", "4c", 0.25, 0.25, 0.25]}, "method": {"name": "r²SCAN supercell at one k-point, searched from several starting structures in PBEsol, corrected for its size, and set against HSE06's band edges", "program": "VASP 6.6.1, with our DFT code for the band edges and the permittivity, and pydefect 0.10.1 for the correction", "known_error": "Twenty-four acceptors' levels were 0.26 eV from measured ones on average, and mostly too deep, and localised holes were up to 0.8 eV too deep; formation energies were 0.5 eV off for Schottky and Frenkel pairs, nearly all in halides, and a like calculation of neutral oxygen vacancies was 0.8 eV off."}, "notes": ["The remaining notes are on the crystal's structure and ground state.", "The gap of an oxide of Zn, Cd, In or tetravalent Sn in r²SCAN is often half the real one."], "caution": "Some of these results are doubtful; see the notes after them.", "structure": {"cell": {"a": 5.996, "b": 6.236, "c": 8.672}, "sites": [["Zn", "4c", 0.25, 0.25, 0.25], ["Zn", "4e", 0, 0.25, 0.641], ["Sn", "4a", 0, 0, 0], ["O", "8h", 0, 0.0168, 0.2348], ["O", "8i", 0.2332, 0.25, 0.0008]], "relaxed_in": "r²SCAN", "starting_structure": "a calculated one from the Materials Project"}, "values": {"host_band_gap_eV": 2.82, "stable_charges": [0, -1], "further_charges_may_be_stable": true, "transition_levels": [{"charges": "0/-1", "above_valence_band_eV": 0.76, "below_conduction_band_eV": 2.06, "kind": "hole localised at the defect"}], "formation_energy_with_fermi_level_at_valence_band_top_eV": {"+1": 2.5, "0": 1.55, "-1": 2.31}, "formation_energy_with_fermi_level_in_mid_gap_eV": 0.9, "growth_for_these_energies": {"favours_the_defect": "most", "chemical_potentials_from_elements_at_0_K_eV": {"Li": -2.93, "Zn": -2.17}, "in_equilibrium_with": ["the phases into which the crystal would decompose, in its place", "O₂ gas at 1000 K and 1 bar", "solid ZnO from the Materials Project", "solid Li₂ZnSn₃O₈ from the Materials Project"]}, "unpaired_electrons": {"0": 1, "-1": 0}}, "ground_state": {"method": "r²SCAN", "program": "our DFT code", "energy_above_hull_meV_per_atom": 19, "magnetic_order": "none"}, "notes_on_the_results": {"notes": ["Charges from +1 to −1 were calculated, in a supercell of 84 atoms whose images lie 10.5 Å apart. There, at one mean-value k-point, away from Γ, VASP relaxed eight defect structures with PBEsol, and then, with r²SCAN, the best at each charge that the defect held. A relaxation stops, often at its first step in the second functional, once it is predicted to gain under 4 meV more in the first or 8 meV in the second, and that gain is counted. One that runs out of steps may have up to 50 meV left. The size correction (after Kumagai and Oba) uses a static permittivity of 10.7 to 11.2 by axis. Of two sites it is on the one that is lowest at a charge of −1, by 0.09 eV in PBEsol. Its other charges were started only there, and on another site its levels may differ.", "Aligned by the mean electrostatic potential, HSE06's valence-band top lies 0.95 eV below r²SCAN's, and its conduction-band bottom 0.29 eV above r²SCAN's, whose gap is 1.58 eV with the supercell's settings. These values leave out spin–orbit coupling, which hardly changes the ground state's gap. Unless it is said below, a deep level stays put while those edges move, so its depth changes by that edge's shift.", "At the level (0/−1) the hole is localised on and around one Zn (one with 6 O neighbours). Its energy is taken from the orbital that it empties, in the distorted cell with that orbital filled, since r²SCAN would spread it out, and moves with the valence-band top from r²SCAN to HSE06. In our tests holes that spread this far over their neighbours came out 0.2 to 0.3 eV too deep in a cell of the usual size. It isn't known whether the defect can turn positive, since no starting structure put a second hole into the first one's distortion.", "At a charge of −1, it has 6 O at 2.10 to 2.19 Å, where Zn had 6 O at 2.09 to 2.16 Å. At a charge of 0 the defect has the localised hole. 31% of its orbital is on one Zn, with 54% in all on four O nearby. The Zn's 6 bonds to O, of 2.05 to 2.19 Å, change by between −0.11 and +0.02 Å.", "These energies put the crystal 19 meV per atom above its competing phases of other formulas, which is within the functional's error, so it is taken as level with them, which narrows the chemical potentials' range or fixes them.", "The following capture's numbers are only for information, and aren't settled, since the carrier is loosely trapped, and in GaN such a one's emission came out 0.8 eV too low. At a charge of 0 the defect can capture an electron from the conduction-band bottom, which frees 2.06 eV. The atoms then move, by 1.6 amu^½ Å in mass-weighted distance, and give 0.64 eV to phonons, so the emission peaks at 1.42 eV. Of that relaxation, 0.25 eV is the correction for the cell's size, mostly for the ions' polarisation beyond it. The motion and its forces are only those within the cell. By the forces that set off that motion, the phonons' mean energy is 64 meV, and so the Huang–Rhys factor is 10.0. That makes the band 0.48 eV wide at half its height in the cold, and 0.52 eV at 300 K. The two states' parabolas cross 0.79 eV up, which is the classical barrier to capture without light. Any error in HSE06's gap passes into these energies.", "By this method a hole also traps itself in the perfect crystal, by perhaps 0.28 eV, so no more than the rest of its depth binds it to the defect.", "O₂ is taken as no richer than at 1000 K and 1 bar, and all else is at 0 K. With the Fermi level less than 0.51 eV below the conduction-band bottom its energy is below zero, so it would form until it had pushed the Fermi level back.", "Only the nearest neighbours are listed, so longer bonds may be left out. HSE06 often makes so wide a gap too narrow, by a few tenths of an eV or, in the widest, by over 2 eV, so levels may lie further from one edge or both than is given, and one just inside the true gap may be missed. The edges' error also passes into the formation energies of charged states, and of those with a shallow or localised carrier.", "The remaining notes are on the crystal's structure and ground state.", "Learned potentials relaxed some other structures of this formula and put them higher, and DFT didn't calculate them, so one may still be lower."]}, "run_times": {"this_property": ["Our DFT code, r²SCAN single point (14 atoms, 4×4×4 k-mesh): 7 s on 4 vCPUs (AMD EPYC).", "Our DFT code, HSE06 single point (14 atoms, 4×4×4 k-mesh): 36 s on 16 vCPUs (AMD EPYC).", "Our DFT code, r²SCAN single point with band energies (14 atoms, 5×5×5 k-mesh, bands at 4 k-points): 9 s on 4 vCPUs (AMD EPYC).", "Our DFT code, r²SCAN DFPT Γ-point phonons, permittivity and Born charges with their ground state (14 atoms, 5×5×5 k-mesh, further k-points of its own for the field's response): 59 s on 16 vCPUs (AMD EPYC).", "pydefect, finite-size charge corrections, 12 runs: 2 to 4 s each on 4 vCPUs (AMD EPYC), summing to 33 s.", "Its runs, timed or not, include those on the perfect crystal, and any on an element, but not those behind its hull of competing phases."]}}